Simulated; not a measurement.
{"material": "amorphous Hf₀.₅Nb₀.₅O₁.₆₄N₀.₄₁ on GaN", "family": "amorphous insulators on GaN and silicon carbide", "design": {"channel": "GaN", "host": "Nb", "guest": "Hf", "share": 0.5, "nitrogen": 0.2}, "what": "one cell of amorphous Hf₀.₅Nb₀.₅O₁.₆₄N₀.₄₁", "formula": "Hf17Nb17N15O54", "method": "Quenched from the melt with the learned potential PET-MAD, which also gave the vibrations, and relaxed with its cell in r²SCAN (our DFT code). The gap with vibrations is from one snapshot, so its difference from the gap at rest is noisy. A gap is at Γ. It passes over one filled level for every 20 anions, and up to as many empty ones that are spread over fewer than ten atoms. The optical permittivity is from r²SCAN in VASP.", "check_against_measurements": {"summary": "Barriers for holes were compared with 18 photoemission values from three groups, mostly of simple oxides on GaN. A change of insulator within one group's values was 0.63 eV off, against 1.03 eV for predicting no change, but among the metal oxides alone it was hardly better than predicting no change. Barriers for electrons failed the same check (1.6 eV off, no better than no change), and oxynitrides, the interface's own dipole and the other properties are unchecked.", "properties": {"barrier for holes": {"bar": "missed, with an error in a change of 0.63 eV, where 0.5 was allowed and predicting no change gives 1.03", "least_change_taken_as_resolved": "0.65 eV"}}, "failed": {"barrier for electrons": "an error in a change of 1.63 eV, against a bar of 0.50 and 1.60 for predicting no change"}}, "known_limit": "Against 12 measured cases on GaN and SiC, ten of this method's conduction edges were within about 0.8 eV, as often high as low. MgO's was about 3 eV too low, and that of an oxide of Al and Ti 1.5 eV too high. So a change in the barrier for electrons between insulators was no better than predicting none.", "caveats": ["By our own rule, a cell is partly crystallised if its cations' strongest Bragg peak is over half a perfect crystal's. Glassy ones have 0.15 to 0.4 of it, and some lie between.", "The hybrid's gaps of these glasses can miss those of real films by about 2 eV either way. Silica's is 9.9 eV against a measured 8.9 (Afanas'ev and Stesmans, 2000), and MgO's barriers on GaN are 2.3 eV for holes and 0.1 for electrons, against a measured 1.2 and 2.8 (Supardan and colleagues, 2019)."], "quench_ps": 14.1, "partly_crystallised": false, "gap_ev": {"r2scan": 2.92, "hse06": 3.74, "dielectric_dependent_pbe0": 4.047, "dielectric_dependent_pbe0_with_vibrations": 4.037}, "cations": {"Hf": {"anions_around": 6.235, "median_bond_angstrom": 2.133}, "Nb": {"anions_around": 5.588, "median_bond_angstrom": 2.001}}, "largest_force_left_ev_angstrom": 0.036, "structure_from_learned_potential": {"lattice_angstrom": [[11.082, 0.0, 0.0], [0.0, 11.082, 0.0], [0.0, 0.0, 11.082]], "sites_fractional": [["O", 0.6908, 0.381, 0.9474], ["Hf", 0.3416, 0.5276, 0.7933], ["Hf", 0.5497, 0.7691, 0.7742], ["Hf", 0.2401, 0.7538, 0.965], ["O", 0.6495, 0.0069, 0.3332], ["O", 0.2094, 0.0034, 0.6914], ["O", 0.5832, 0.1847, 0.0439], ["Hf", 0.5719, 0.0378, 0.1658], ["Hf", 0.0611, 0.9265, 0.8086], ["Nb", 0.9129, 0.4635, 0.8127], ["O", 0.9045, 0.1189, 0.292], ["N", 0.2081, 0.1357, 0.2215], ["Hf", 0.263, 0.1865, 0.7317], ["Nb", 0.3847, 0.653, 0.5427], ["O", 0.1427, 0.7576, 0.8033], ["O", 0.3982, 0.6665, 0.1052], ["O", 0.1403, 0.2549, 0.6204], ["O", 0.5242, 0.3678, 0.428], ["Nb", 0.583, 0.7028, 0.1074], ["O", 0.8811, 0.9361, 0.4606], ["Nb", 0.6062, 0.4544, 0.7873], ["Hf", 0.545, 0.8625, 0.4054], ["O", 0.449, 0.1743, 0.8116], ["O", 0.2802, 0.5579, 0.419], ["N", 0.5023, 0.5741, 0.6944], ["O", 0.2152, 0.5282, 0.2003], ["O", 0.3823, 0.7155, 0.8443], ["O", 0.5385, 0.946, 0.767], ["O", 0.0836, 0.3288, 0.1184], ["Hf", 0.398, 0.4851, 0.0691], ["N", 0.2319, 0.209, 0.9195], ["O", 0.3234, 0.3638, 0.6982], ["Nb", 0.7916, 0.6539, 0.3537], ["N", 0.6109, 0.7417, 0.9549], ["O", 0.8843, 0.5271, 0.99], ["N", 0.7931, 0.3199, 0.1531], ["N", 0.2808, 0.8374, 0.1665], ["Hf", 0.0944, 0.6775, 0.6374], ["O", 0.7248, 0.148, 0.8076], ["O", 0.946, 0.8895, 0.9575], ["N", 0.8036, 0.2924, 0.4085], ["O", 0.6996, 0.7688, 0.4269], ["Nb", 0.9115, 0.9632, 0.0986], ["O", 0.6899, 0.9842, 0.5796], ["O", 0.6137, 0.1781, 0.5118], ["O", 0.4566, 0.4168, 0.9061], ["Hf", 0.7766, 0.0912, 0.4342], ["O", 0.1434, 0.7321, 0.3253], ["O", 0.3528, 0.3218, 0.1263], ["Hf", 0.0752, 0.5569, 0.3524], ["O", 0.8925, 0.35, 0.6854], ["N", 0.5755, 0.5159, 0.1087], ["Nb", 0.3019, 0.6893, 0.2614], ["N", 0.434, 0.7143, 0.3677], ["O", 0.074, 0.3516, 0.3533], ["O", 0.7488, 0.5377, 0.7864], ["O", 0.8904, 0.2822, 0.8942], ["N", 0.0689, 0.4166, 0.8952], ["O", 0.9747, 0.595, 0.7367], ["Hf", 0.2118, 0.3998, 0.5504], ["N", 0.6334, 0.3383, 0.6725], ["O", 0.2588, 0.5454, 0.9582], ["O", 0.8673, 0.8529, 0.226], ["O", 0.0027, 0.8363, 0.6399], ["O", 0.1424, 0.9734, 0.4381], ["Nb", 0.9146, 0.2873, 0.2844], ["Nb", 0.6707, 0.3676, 0.5039], ["Nb", 0.0695, 0.2547, 0.9573], ["Nb", 0.7457, 0.4713, 0.0868], ["N", 0.9438, 0.69, 0.4134], ["O", 0.0391, 0.1265, 0.8101], ["Hf", 0.5741, 0.1038, 0.6969], ["Nb", 0.887, 0.1778, 0.7373], ["O", 0.0641, 0.9512, 0.1871], ["Hf", 0.4102, 0.205, 0.9837], ["O", 0.7459, 0.6424, 0.1819], ["Hf", 0.0067, 0.8657, 0.3458], ["O", 0.8761, 0.9799, 0.7546], ["O", 0.4889, 0.1643, 0.2741], ["Hf", 0.0658, 0.5201, 0.0591], ["O", 0.4879, 0.7944, 0.5786], ["O", 0.4038, 0.0457, 0.0732], ["Nb", 0.2711, 0.9583, 0.534], ["N", 0.2559, 0.5799, 0.6434], ["O", 0.2541, 0.7887, 0.5521], ["O", 0.5521, 0.8544, 0.2016], ["O", 0.7272, 0.7678, 0.6968], ["O", 0.7412, 0.0294, 0.0867], ["O", 0.0952, 0.6907, 0.0476], ["Nb", 0.4451, 0.1992, 0.4281], ["O", 0.3898, 0.1202, 0.5944], ["O", 0.9514, 0.5105, 0.2255], ["O", 0.7314, 0.5219, 0.4462], ["Nb", 0.2328, 0.9859, 0.1119], ["Nb", 0.824, 0.8813, 0.6285], ["Hf", 0.7615, 0.2026, 0.0026], ["N", 0.1881, 0.9378, 0.9546], ["N", 0.3025, 0.2911, 0.4149], ["O", 0.8788, 0.1431, 0.5785], ["O", 0.9447, 0.1314, 0.0449], ["O", 0.4056, 0.987, 0.4208], ["O", 0.0674, 0.5174, 0.5286], ["Nb", 0.2201, 0.2895, 0.2503]]}, "structure_after_r2scan": {"lattice_angstrom": [[11.296, -0.148, 0.351], [-0.148, 11.095, 0.276], [0.351, 0.276, 10.958]], "sites_fractional": [["O", 0.7201, 0.3906, 0.9191], ["Hf", 0.2724, 0.4431, 0.8343], ["Hf", 0.5477, 0.7923, 0.7763], ["Hf", 0.2425, 0.7565, 0.9635], ["O", 0.644, 0.0078, 0.335], ["O", 0.198, 0.9897, 0.6925], ["O", 0.5875, 0.1871, 0.0311], ["Hf", 0.5703, 0.0369, 0.1615], ["Hf", 0.0594, 0.9307, 0.8217], ["Nb", 0.8749, 0.4548, 0.7957], ["O", 0.8939, 0.1189, 0.281], ["N", 0.1971, 0.1342, 0.2128], ["Hf", 0.2621, 0.1633, 0.7407], ["Nb", 0.3869, 0.6451, 0.5894], ["O", 0.129, 0.7578, 0.8244], ["O", 0.4215, 0.6474, 0.1453], ["O", 0.1242, 0.2546, 0.6262], ["O", 0.5211, 0.351, 0.3871], ["Nb", 0.5925, 0.7023, 0.107], ["O", 0.8741, 0.9302, 0.464], ["Nb", 0.5896, 0.4622, 0.7747], ["Hf", 0.5299, 0.8562, 0.4077], ["O", 0.4339, 0.1595, 0.8096], ["O", 0.3824, 0.5089, 0.497], ["N", 0.5044, 0.5918, 0.7093], ["O", 0.2236, 0.5263, 0.26], ["O", 0.384, 0.7723, 0.8512], ["O", 0.5536, 0.9645, 0.7804], ["O", 0.0773, 0.3354, 0.117], ["Hf", 0.412, 0.484, 0.075], ["N", 0.2455, 0.2481, 0.9184], ["O", 0.3192, 0.337, 0.6879], ["Nb", 0.7826, 0.6722, 0.3354], ["N", 0.6113, 0.7405, 0.9509], ["O", 0.8861, 0.5354, 0.968], ["N", 0.7953, 0.3157, 0.1357], ["N", 0.2811, 0.8254, 0.1486], ["Hf", 0.105, 0.6766, 0.6617], ["O", 0.7173, 0.1667, 0.8103], ["O", 0.9388, 0.8923, 0.9743], ["N", 0.7856, 0.2871, 0.4016], ["O", 0.6804, 0.7659, 0.4202], ["Nb", 0.9056, 0.9716, 0.1115], ["O", 0.7179, 0.022, 0.6042], ["O", 0.5896, 0.1731, 0.5105], ["O", 0.4537, 0.3996, 0.908], ["Hf", 0.7659, 0.0915, 0.4332], ["O", 0.1391, 0.7276, 0.3437], ["O", 0.3478, 0.3236, 0.1315], ["Hf", 0.0554, 0.5508, 0.3485], ["O", 0.8957, 0.357, 0.6554], ["N", 0.5883, 0.506, 0.0916], ["Nb", 0.297, 0.6933, 0.2713], ["N", 0.4003, 0.7239, 0.3925], ["O", 0.0528, 0.3484, 0.3497], ["O", 0.7443, 0.5373, 0.7404], ["O", 0.9158, 0.278, 0.8648], ["N", 0.0908, 0.423, 0.8872], ["O", 0.9708, 0.5809, 0.7351], ["Hf", 0.2351, 0.4055, 0.5442], ["N", 0.6036, 0.3512, 0.6546], ["O", 0.2886, 0.5587, 0.9704], ["O", 0.857, 0.8473, 0.2402], ["O", 0.9998, 0.8319, 0.6561], ["O", 0.137, 0.9577, 0.4404], ["Nb", 0.9031, 0.2895, 0.272], ["Nb", 0.6486, 0.3707, 0.4773], ["Nb", 0.0778, 0.2572, 0.9549], ["Nb", 0.7506, 0.4723, 0.0802], ["N", 0.9274, 0.6773, 0.4045], ["O", 0.0818, 0.1301, 0.8196], ["Hf", 0.5924, 0.1238, 0.7065], ["Nb", 0.966, 0.2025, 0.6831], ["O", 0.0578, 0.9434, 0.1914], ["Hf", 0.4182, 0.2091, 0.9836], ["O", 0.7523, 0.6438, 0.1611], ["Hf", 0.0036, 0.8555, 0.3543], ["O", 0.9089, 0.019, 0.7539], ["O", 0.4841, 0.1572, 0.2632], ["Hf", 0.0392, 0.5145, 0.0494], ["O", 0.4914, 0.8083, 0.5887], ["O", 0.4026, 0.0466, 0.0764], ["Nb", 0.2635, 0.9502, 0.5326], ["N", 0.2502, 0.5668, 0.6906], ["O", 0.2536, 0.7819, 0.5794], ["O", 0.553, 0.8515, 0.1983], ["O", 0.7366, 0.7968, 0.707], ["O", 0.7427, 0.0329, 0.0839], ["O", 0.1056, 0.6685, 0.0738], ["Nb", 0.4348, 0.1888, 0.4193], ["O", 0.3548, 0.1105, 0.5801], ["O", 0.9343, 0.4965, 0.2174], ["O", 0.7089, 0.5231, 0.4103], ["Nb", 0.2319, 0.9814, 0.1131], ["Nb", 0.8433, 0.907, 0.6425], ["Hf", 0.7683, 0.2015, 0.9769], ["N", 0.1885, 0.9476, 0.9573], ["N", 0.2929, 0.2844, 0.4073], ["O", 0.9168, 0.1445, 0.5455], ["O", 0.95, 0.1343, 0.0382], ["O", 0.398, 0.9865, 0.4129], ["O", 0.1051, 0.5296, 0.5185], ["Nb", 0.2063, 0.2853, 0.2537]]}, "run_times": ["r²SCAN and HSE06 on the channel's crystal in our DFT code (4 atoms): 11 s on 16 vCPUs (Intel Xeon).", "melt, quench and vibrations of the glass with PET-MAD, 6 runs (103 atoms): 875 to 1,107 s each on 4 vCPUs (Intel Xeon).", "r²SCAN relaxation of the glass in our DFT code, 6 runs (103 atoms): 410 to 1,751 s each on 16 vCPUs (AMD EPYC, Intel Xeon).", "levels of the glass in our DFT code, once with HSE06 and twice with dielectric-dependent PBE0, 6 runs (103 atoms): 524 to 1,019 s each on 16 vCPUs (Intel Xeon).", "melt and quench of the insulator on the channel with PET-MAD, 10 runs (286 atoms): 669 to 1,629 s each on 16 vCPUs (AMD EPYC, Intel Xeon).", "r²SCAN relaxation of the stack in our DFT code, 10 runs (376 atoms): 386 to 1,459 s each on 16 vCPUs (AMD EPYC, Intel Xeon)."]}